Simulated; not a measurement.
{"formula": "BaSr2F6", "space_group": "I4/mmm", "property": "point defect", "of": {"defect": "La on Ba's site"}, "method": {"name": "HSE06 supercell at one k-point, with the atoms held where r²SCAN left them after a search in PBEsol, and corrected for its size", "program": "VASP 6.6.1, with our DFT code for the band gap and the permittivities, and pydefect 0.10.1 for the correction"}, "notes": ["Charges from +1 to −1 were calculated, in a supercell of 81 atoms whose images lie 12.5 Å apart. There, at one mean-value k-point, away from Γ, VASP relaxed eleven defect structures with PBEsol, and then, with r²SCAN, the best at each charge that the defect held. A relaxation stops, often at its first step in the second functional, once it is predicted to gain under 4 meV more in the first or 8 meV in the second, and that gain is counted. One that runs out of steps may have up to 50 meV left. The size correction (after Kumagai and Oba) uses a static permittivity of 7.1.", "Where La has a partly filled d or f shell, its levels are less sure, since its structures and spins come from semilocal functionals, and a hybrid too can misplace such a shell.", "Each charge's spin was chosen at a k-point that splits degenerate levels, and in PBEsol unless another came close there, so a higher one may be the true one. Only the nearest neighbours are listed, so longer bonds may be left out.", "The remaining notes are on the crystal's structure and ground state.", "The gap of a halide in r²SCAN is typically 25 to 35% too narrow, by our tests."], "caution": "Some of these results are doubtful; see the notes after them.", "values": {"host_band_gap_eV": 8.66, "stable_charges": null, "transition_levels": [{"charges": "+1/0", "above_valence_band_eV": null, "below_conduction_band_eV": null}, {"charges": "0/-1", "above_valence_band_eV": null, "below_conduction_band_eV": null}]}, "structure": {"cell": {"a": 4.177, "c": 17.895}, "sites": [["Ba", "2a", 0, 0, 0], ["Sr", "4e", 0, 0, 0.3295], ["F", "4d", 0, 0.5, 0.25], ["F", "8g", 0, 0.5, 0.0904]], "relaxed_in": "r²SCAN", "starting_structure": "a calculated one from the Alexandria database"}, "ground_state": {"method": "r²SCAN", "program": "our DFT code", "energy_above_hull_meV_per_atom": 14, "magnetic_order": "none"}, "notes_on_the_results": {"notes": ["VASP then ran HSE06 on three of the defect's structures and on the perfect cell, with the atoms held. Those are the states that were stable in r²SCAN or might become so, with any other spin that lay lowest in PBEsol but that neither of the two could hold, and the hybrid hasn't tested any other charge. The valence-band top is the perfect cell's highest level, moved by r²SCAN's step from its k-point to the true top, and the gap of 8.7 eV is HSE06's by our DFT code.", "The study in r²SCAN has these doubts. At a charge of 0 the electron settles on La, whose empty 4f levels r²SCAN puts too low, so that charge's energy and levels aren't settled. At a charge of −1, but for the move of the conduction-band bottom to HSE06's, electrons are bound hardly more deeply than in the perfect crystal, if at all, and may lie on the host. So that charge isn't counted. Whether a charge more negative than 0 is stable isn't known, since that turns on an energy that this method can't give. The hybrid ran only on its structures, so a level beside a charge of 0 and −1 isn't settled here either.", "As the Fermi level rises through the gap, the defect's charge seems to go from +1 to 0, then −1. (+1/0) isn't settled, and came out 8.03 eV above the valence-band top and 0.63 eV below the conduction-band bottom. (0/−1) isn't settled, and came out 8.49 eV above the valence-band top and 0.17 eV below the conduction-band bottom.", "Counting from the valence-band top, the study from r²SCAN's energies, in the same gap, has (+1/0) at 7.85 eV; (0/−1) at 8.35 eV. Not all of that study's levels are settled.", "At a charge of +1, it has 8 F at 2.44 Å, where Ba had 8 F at 2.64 Å. At a charge of 0, with one unpaired electron and 42% of the atoms' spin on one La, it has 8 F at 2.46 to 2.53 Å, where Ba had 8 F at 2.64 Å. At a charge of −1, with two unpaired electrons and 48% of the atoms' spin on one La and two Ba, it has 8 F at 2.46 to 2.53 Å, where Ba had 8 F at 2.64 Å.", "HSE06 often makes so wide a gap too narrow, by a few tenths of an eV or, in the widest, by over 2 eV, so levels may lie further from one edge or both than is given, and one just inside the true gap may be missed."], "on_the_method": {"known_error": "Twenty donors' levels were 0.13 eV from measured ones on average, but the eight deeper than 0.1 eV were 0.3 off and the worst 1.2."}}, "run_times": {"this_property": ["Our DFT code, r²SCAN single point (9 atoms, 64 k-points): 6 s on 4 vCPUs (AMD EPYC).", "Our DFT code, HSE06 single point with band energies (9 atoms, 75 k-points, bands at 4 k-points): 39 s on 16 vCPUs (AMD EPYC).", "Our DFT code, r²SCAN single point with band energies (9 atoms, 147 k-points, bands at 4 k-points): 7 s on 4 vCPUs (AMD EPYC).", "Our DFT code, r²SCAN DFPT Γ-point phonons, permittivity and Born charges with their ground state (9 atoms, 64 k-points, further k-points of its own for the field's response): 15 s on 16 vCPUs (AMD EPYC).", "pydefect, finite-size charge corrections, 14 runs: 2 to 3 s each on 4 vCPUs, summing to 32 s.", "Its runs, timed or not, include those on the perfect crystal, and the semilocal search for the defect's structures."]}}